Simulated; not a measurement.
{"formula": "RbLaSi(CN2)4", "space_group": "I-4", "property": "Bader charges", "method": {"name": "r²SCAN, with Bader's analysis of the density", "program": "our DFT code", "known_error": "In our tests on over 100 crystals, our DFT code's and VASP's mean charges of an element differed by 0.01 e in the median, and by about 0.3 e at most, in perchlorates, where our DFT code's match a calculation with all the electrons."}, "notes": ["Sites are numbered by element in the order of the structure's list, and are given only where an element's atoms differ by 0.05 e or more.", "A Bader charge is not an oxidation state: in a salt it's usually smaller, and in an alloy it also counts how the atoms share the space.", "Our own script averages the atoms' charges, and gives any maximum of the density on a bond between two like atoms of a non-metal or metalloid to those atoms.", "The remaining notes are on the crystal's structure and ground state.", "The gap in r²SCAN is typically 20 to 30% too narrow, by our tests."], "values": {"mean_charges_e": {"Rb": 0.91, "La": 2.25, "Si": 3.22, "C": 1.78, "N": -1.69}, "charges_of_unlike_sites_e": {"N1": -1.85, "N2": -1.52}, "mean_basin_volumes_Å3": {"Rb": 29.5, "La": 18.6, "Si": 3.2, "C": 7.2, "N": 19.5}}, "structure": {"cell": {"a": 8.516, "c": 6.865}, "sites": [["Rb", "2a", 0, 0, 0], ["La", "2c", 0, 0.5, 0.25], ["Si", "2d", 0, 0.5, 0.75], ["C", "8g", 0.1896, 0.2759, 0.632], ["N", "8g", 0.0956, 0.6222, 0.9089], ["N", "8g", 0.1566, 0.7446, 0.3338]], "relaxed_in": "r²SCAN", "starting_structure": "a calculated one from the Materials Project"}, "ground_state": {"method": "r²SCAN", "program": "our DFT code", "energy_above_hull_meV_per_atom": 23, "magnetic_order": "none"}, "notes_on_the_results": {"notes": ["The basins leave out 5% of the cell, where the density is under 0.001 electrons per bohr³."]}, "run_times": {"this_property": ["Our DFT code, r²SCAN single point with Bader charges (15 atoms, 192 k-points): 32 s on 4 vCPUs (AMD EPYC)."]}}